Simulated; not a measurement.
{"formula": "Cs3KMg2F9", "space_group": "P-3m1", "property": "Bader charges", "method": {"name": "r²SCAN, with Bader's analysis of the density", "program": "our DFT code", "known_error": "In our tests on over 100 crystals, our DFT code's and VASP's mean charges of an element differed by 0.01 e in the median, and by about 0.3 e at most, in perchlorates, where our DFT code's match a calculation with all the electrons."}, "notes": ["Sites are numbered by element in the order of the structure's list, and are given only where an element's atoms differ by 0.05 e or more.", "A Bader charge is not an oxidation state: in a salt it's usually smaller, and in an alloy it also counts how the atoms share the space.", "Our own script averages the atoms' charges, and gives any maximum of the density on a bond between two like atoms of a non-metal or metalloid to those atoms.", "Electrons between the atoms, as in an electride, count as an atom's unless the density has a maximum there.", "The remaining notes are on the crystal's structure and ground state.", "r²SCAN can give a metal moments that are too large, or that the real one lacks, and can choose the wrong order."], "caution": "The crystal's structure or ground state is in some doubt; see the notes after the results.", "values": {"mean_charges_e": {"Cs": 0.93, "K": 0.88, "Mg": 1.79, "F": -0.81}, "charges_of_unlike_sites_e": {"F1": -0.88, "F2": -0.77}, "mean_basin_volumes_Å3": {"Cs": 31.1, "K": 17.2, "Mg": 4.6, "F": 14.9}}, "structure": {"cell": {"a": 6.146, "c": 7.771}, "sites": [["Cs", "1a", 0, 0, 0], ["Cs", "2d", "1/3", "2/3", 0.3412], ["K", "1b", 0, 0, 0.5], ["Mg", "2d", "1/3", "2/3", 0.8634], ["F", "3e", 0.5, 0, 0], ["F", "6i", 0.1865, 0.8135, 0.707]], "relaxed_in": "r²SCAN", "starting_structure": "a calculated one from the Alexandria database"}, "ground_state": {"method": "r²SCAN", "program": "our DFT code", "energy_above_hull_meV_per_atom": 51, "magnetic_order": "ferromagnetic", "kind_of_order_is_decided_in_this_method": false}, "notes_on_the_results": {"notes": ["The remaining notes are on the crystal's structure and ground state.", "The magnetic order is undecided, since a rougher run with opposed spins, which are slight within the atomic spheres, ended near or below parallel spins and wasn't followed up.", "The ground state's Fermi level lies about 0.1 eV below a gap of about 7.9 eV, with 1 hole between them for every 15 atoms. The crystal's carriers and moments are those of holes in its anions' p bands. A functional without exact exchange spreads such holes too far, and so can a hybrid on the same symmetric structure. A real crystal would probably trap them, on single anions or in bonds between two, and not be a magnetic metal."]}, "run_times": {"this_property": ["Our DFT code, r²SCAN single point with Bader charges (15 atoms, 448 k-points, spin-polarised): 44 s on 16 vCPUs (Intel Xeon)."]}}